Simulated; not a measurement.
{"formula": "LaMnSi2", "space_group": "Pnma", "property": "altermagnetism and spin splitting", "method": {"name": "r²SCAN", "program": "The DFT code and BoltzTraP2 26.3.1", "known_error": "Its classing of a given order agreed with a second analysis for all 137 antiferromagnets in our tests, and r²SCAN overstated the largest splitting by 40% in the one metal that we set against photoemission (Yang et al., arXiv:2405.12575)."}, "notes": ["These values belong to the calculated collinear order, which may well not be the real one, and another order would have others.", "The remaining notes are on the crystal's structure and ground state.", "r²SCAN can give a metal moments that are too large, or that the real one lacks, and can choose the wrong order."], "caution": "The crystal's structure or ground state is in some doubt; see the notes after the results.", "values": {"is_altermagnet": true, "largest_spin_moment_within_a_sphere_μB": 3.39, "wave_type": "d", "mean_splitting_in_the_top_1_eV_of_filled_states_eV": 0.044, "mean_splitting_in_the_bottom_1_eV_of_empty_states_eV": 0.052, "largest_splitting_in_those_filled_states_eV": 0.284, "largest_spin_polarisation_of_a_current_percent": 6, "is_clearly_below_other_sorts_of_order": null, "best_other_order_less_best_altermagnet_meV_per_magnetic_atom": 27}, "measured": ["Measured on LaMnSi2 (TbFeSi2 type, Cmcm): ordered moment 2.07 μB (for Mn, neutron diffraction)."], "structure": {"cell": {"a": 7.554, "b": 3.971, "c": 10.485}, "sites": [["La", "4c", 0.1365, 0.25, 0.1286], ["Mn", "4c", 0.4966, 0.25, 0.896], ["Si", "4c", 0.1759, 0.25, 0.8167], ["Si", "4c", 0.2119, 0.25, 0.4299]], "relaxed_in": "r²SCAN", "starting_structure": "a calculated one from the Alexandria database"}, "ground_state": {"method": "r²SCAN", "program": "dft", "energy_above_hull_meV_per_atom": 28, "magnetic_order": "antiferromagnetic"}, "notes_on_the_results": {"notes": ["In the calculated order, spins are parallel out to 3.97 Å, and opposed in all of the Mn–Mn pairs at 4.86 Å and in all at 6.28 Å. The real crystal's pattern can be another.", "It is an altermagnet, of d-wave type. No translation or inversion takes one spin's atoms to the other's, but a twofold screw rotation does. So the two spins' bands are split, with a sign that changes across two surfaces through Γ. Of the orders that were searched, the best that isn't an altermagnet lies 33 meV per Mn higher. That compares the best order of each sort on the structure and k-points of the search's rougher runs, and so leaves out what each gains by relaxing. An order that alternates from cell to cell is no altermagnet. For each of the 7 distinct ways to double the cell, the one that is most like this order was also run, with no atom moved from this order's own relaxed structure. The lowest of those, which alternates across the (001) planes, lies 27 meV per Mn higher. The energy that is given for the best other order counts the lowest of the doubled cells too.", "The splittings leave out spin–orbit coupling, and are between each band and the same band of the other spin at its k-point. A mean splitting is over a mesh of 251 k-points that is skewed to keep off the planes where symmetry allows no splitting. The largest splitting found in the top 1 eV of the filled states is 0.28 eV, between −0.04 and +0.24 eV from the Fermi level, at a point near k = (0.29, 0.2, 0.2). Bands are paired in order of energy, which understates a splitting where they cross. By BoltzTraP2, at 300 K and with one relaxation time for both spins, a current is polarised by up to 6%, one way roughly along [3 0 2] and the other way roughly along [3 0 −2]. Here k is in the reciprocal axes of the conventional cell.", "The remaining notes are on the crystal's structure and ground state.", "Another structure of this formula, a measured one (COD 1518117) in space group Cmcm, lies 26 meV per atom below the crystal."]}, "run_times": {"this_property": ["r²SCAN single point with band energies (16 atoms, 300 k-points, bands at 125 k-points, spin-polarised): 38 s on 16 vCPUs (Intel Xeon).", "BoltzTraP2, band interpolation and Boltzmann transport for one spin (16 atoms, 8 bands, 198 irreducible k-points): 3 s on 16 vCPUs (Intel Xeon).", "r²SCAN single point, 8 runs (spin-polarised): from 31 s (16 atoms, 192 k-points) to 92 s (32 atoms, 96 k-points) on 16 vCPUs (Intel Xeon), summing to 8.8 min.", "Together these used 2.5 vCPU-hours."]}}